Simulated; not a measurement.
{"formula": "ScIr2Ga", "space_group": "P4/mmm", "property": "Mössbauer parameters", "of": {"nucleus": "193Ir"}, "method": {"name": "r²SCAN", "program": "dft", "known_error": "These runs use's own PAW data, which differ from the ground state's."}, "notes": ["Spin–orbit coupling is left out, which can move the gradients at and beside Ir. In our tests it moved some heavy elements' by next to nothing, and Bi's in Bi₂Se₃ by over half."], "values": {"sites": {"Ir": {"isomer_shift_mm_per_s": -0.19, "quadrupole_splitting_mm_per_s": -2.25, "Vzz_1e21_V_per_m2": -14.6, "asymmetry": 0, "Vzz_axis": "along c (towards a neighbouring Ir)"}}}, "structure": {"cell": {"a": 3.149, "c": 6.106}, "sites": [["Sc", "1a", 0, 0, 0], ["Ir", "2h", 0.5, 0.5, 0.2646], ["Ga", "1b", 0, 0, 0.5]], "relaxed_in": "r²SCAN", "starting_structure": "a calculated one from the Open Quantum Materials Database"}, "ground_state": {"method": "r²SCAN", "program": "dft", "energy_above_hull_meV_per_atom": 53, "magnetic_order": "none"}, "notes_on_the_results": {"notes": ["The parameters are for atoms at rest. Velocities are for the γ ray of 73 keV. The splitting has the sign of eQVzz, for the ground level's tabulated quadrupole moment Q of +751 mb (Stone, IAEA, INDC(NDS)-0833, 2021).", "By Löwdin's projections in the DFT code, Ir's d orbitals hold 8.11 electrons, and dxy + dx²−y² − (dxz + dyz)/2 − dz² is −0.03, with z along the axis of Vzz. These counts move charge from anions to cations, so they compare only between sites with like neighbours, and to about 0.03 electron. A positive imbalance makes Vzz more positive, but uneven p orbitals, which aren't counted, often outweigh it.", "The isomer shift is against Ir metal, from the density at the nucleus by a straight line that is fitted to the measured shifts of 7 sites. So few sites make the known error itself unsure, and five of them are complex ions, which we calculated in salts of our own choice.", "The remaining notes are on the crystal's structure and ground state.", "The crystal lies 53 meV per atom above another structure of this formula, one from the Materials Project in space group Fm-3m."]}, "run_times": {"this_property": ["r²SCAN single point with electric field gradients (4 atoms, 16,250 k-points): 1.8 min on 4 vCPUs (Intel Xeon).", "r²SCAN single point with electric field gradients on a coarser k-mesh as a check (4 atoms, 6,498 k-points): 22 s on 4 vCPUs (Intel Xeon).", "r²SCAN single point (4 atoms, 3,388 k-points): 27 s on 4 vCPUs (Intel Xeon).", "Together these used 10 vCPU-minutes."]}}